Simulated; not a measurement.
{"property": "capture of carriers at a defect's level", "host": "monoclinic HfO₂", "formula": "HfO2", "space_group": "P2_1/c", "defect": "Mg on a site of Hf next to S on a site of O", "symbol": "Mg_Hf–S_O", "level": "(+2/+1)", "lies_on": "site 2 of O's 2 kinds (3 Hf at a mean 2.08 Å in the crystal)", "series": ["Capture at the levels of Mg_Hf–S_O in monoclinic HfO₂", "Capture at the (+2/+1) level of Mg_Hf in monoclinic HfO₂, alone and with a neighbouring defect", "Capture at the (+2/+1) level of S_O in monoclinic HfO₂, alone and with a neighbouring defect"], "method": "Every value is calculated by DFT, and not measured, in our plane-wave PAW DFT code. Each is under its method's name: the screened hybrid HSE06; DD-r²SCAN, which is r²SCAN with a share of 1/ε∞ = 0.22 of unscreened exact exchange; the middle-range hybrid HISS; or plain r²SCAN, whose gap is too narrow. The cell has 144 sites, on r²SCAN's lattice, with one mean-value k-point and smooth cutoffs centred on 510 eV (HSE06 and HISS) and 540 eV (DD-r²SCAN and r²SCAN). Each charge's start came from a search of many sites, shapes and spins in r²SCAN and HSE06, on an earlier build. HSE06 relaxed those starts. To find two states that a downhill path joins, one charge's structure is then given the other charge and relaxed. Each method relaxed both states at those spins, and followed each along the line through the minima, with closed shells kept unpolarised. Lower electronic states were searched for at both minima's structures, and not at the other points. The points take a looser SCF tolerance than the default, which moved a test's energy by under 0.2 meV. Where the carrier leaves its orbital on the defect, the difference of the two curves is extended as a straight line. Levels have Kumagai and Oba's correction (Phys. Rev. B 89, 195205), and count from that method's own band edges. The ions beyond the cell are added, as a second vibration that a point charge displaces, to the relaxation energies, Huang–Rhys factors, light, barriers and cross-sections. Cross-sections follow Alkauskas, Yan and Van de Walle (Phys. Rev. B 90, 075202), on each method's anharmonic curves. All take HSE06's electron–phonon coupling with the bands within 26 meV of the edge, uncorrected for the cell's charge, and a point charge's Sommerfeld factor at HSE06's harmonic mean mass. That analysis is by our own code. There is no spin–orbit coupling, dispersion term, vibrational entropy or narrowing of the gap by vibrations.", "lab_check": {"result": "This kind missed most of the marks that were set before it was compared with measurements. Only its levels passed. The figures are HSE06's, mostly for Si, Ge and GaN, and no gate oxide or silicon nitride was checked.", "levels": "Passed in HSE06 and DD-r²SCAN, and missed in the other two. 55 of 57 were found, and missed by 0.13 eV on average (10% of the gap), and by up to 0.67. DD-r²SCAN's missed by 0.13, HISS's by 0.18 and r²SCAN's by 0.28. Differences within a host missed by 0.14 eV, which is 90% of their mean size, though those over 0.2 eV had the right sign in 93% of pairs. The only three in oxides (Ga₂O₃ and ZnO) were all about 0.4 eV too shallow (34 to 71% of their depth). HSE06's gaps of GaN and AlN are 8% too narrow, and the other hybrids' 5 to 16% too wide. Oxides' gaps may be further off.", "relaxation_energies": "Missed. 20 were too large by 0.17 eV on average (53% of the measured mean), as an offset and not a factor, and the other hybrids' were larger still. In GaN about 0.07 eV of that comes from how the measured ones are defined. Changes within a host were good to 28%, and those over 0.1 eV had the right sign in 96% of pairs. Ten phonon energies were 37% too low, largely as they leave out the ions beyond the cell.", "light": "Missed. All 16 energies were too low, by 0.45 eV on average (17%; DD-r²SCAN's missed by 12% and HISS's by 11%) and by up to 1.3 in ZnO, though changes over 0.2 eV within a host all had the right sign. Ten widths in GaN were within 11% on average, but their order was unreliable.", "cross_sections": "Missed badly. 30 of 44 got a value. The 16 that release under three times their relaxation energy were off by a median factor of 10, and by up to 10⁵. The other 14 were off by a median factor of about 6,000, and by up to 10¹⁰ or more, nearly all too low, as were all 7 at attractive centres.", "barriers": "Missed. The cross-sections' own had a value for only 11, which missed by 0.02 eV on average, or as much as their size. Of the 16 classical barriers on the curves, 8 were under 0.1 eV, and the rest were 0.12 to 2.3 eV. So a high barrier or a small cross-section here doesn't show that the real capture is slow."}, "known_error": "A random sample, of 69 levels of 25 defects, was repeated in HSE06 in a cell about twice as large, at one k-point. In gaps over 2 eV the levels moved by 0.3% of the gap on average, the relaxation energies by 1.5% of their mean and the barriers by 5% of theirs. In narrower gaps those were 1.3%, 7% and 27%, the last mostly in a few cases. Cross-sections typically moved under twofold, but at worst by over 10⁵ (in Ge). By the later, fuller set of those repeats, about one in nine distances between the minima, and one in seven Huang–Rhys factors, moved by 10% or more. Searching 26 crossings in all coordinates changed their barriers by about 20% of their mean, and lowered 5 by over 0.1 eV. In a small cell, VASP's HSE06 repeated 172 sums of the two relaxation energies to 0.3% of their mean in the wider gaps, and to 0.5% in the narrower. In one more it ended in another electronic state, and was 55% higher. A barrier that rests on an extended curve is rough. Searching 61 defects again, with three times the random moves, found a lower state at 7 of their 183 stable charges (4%).", "definitions": "Q is the mass-weighted distance along the straight line from the higher charge's minimum (x = 0) to the lower's (x = 1). A charge's relaxation energy is its energy at the other's structure above its own minimum. Its phonon energy is from the cell's curvature along Q about that minimum, and its Huang–Rhys factor counts the phonons in its relaxation. A barrier on the curves is the least classical energy at which the two states meet, with the carrier at its band's edge. Tunnelling or a crossing off the line can make a real activation energy far lower, and a repulsive centre's field adds to it. Marcus's is (released − λ)²/4λ, for the mean relaxation energy λ, where the two are within twofold. A capture is inverted if it releases more than the final charge's relaxation energy. Light's energies are vertical ones, between the level and that band's edge. They're given where they lie in the gap and both charges keep the carrier on the defect, and don't show that it glows. A width is at half height, for a Gaussian. It takes one vibration along the line for all those in the cell, and so is narrower than they would give wherever soft and stiff ones both take part. A cross-section is for direct capture by many phonons alone, into one final structure, and is the coefficient over √(3kT/m), with the density-of-states mass. It leaves out capture through excited or hydrogen-like states, other vibrations, Auger capture and light, so a real one can be far larger. The carrier is taken to be in its band, though many oxides trap holes by themselves. A host's atom between the sites, with an empty site beside it, has sometimes just swung aside by about 1 Å, with its bonds whole. A small v is a vacancy.", "notes_with_values_in_HSE06_unless_they_name_another_method": ["In this host HSE06 traps a hole with no defect, about 0.11 eV from its band's edge. So a defect binds one only by as much as its level is deeper than that.", "Some of these results are doubtful; see the notes after them."], "band_gap_eV": {"HSE06": 5.72, "DD-r²SCAN": 6.58, "HISS": 6.58, "r²SCAN": 4.59}, "level_above_valence_band_eV": {"HSE06": 3.51, "DD-r²SCAN": 3.89, "HISS": 4.17, "r²SCAN": 2.5}, "distance_between_the_minima_u½Å": {"HSE06": 5.71, "DD-r²SCAN": 5.63, "HISS": 5.68, "r²SCAN": 6.2}, "longest_move_of_an_atom_Å": {"HSE06": 0.68, "DD-r²SCAN": 0.68, "HISS": 0.68, "r²SCAN": 0.76}, "part_of_each_relaxation_energy_from_ions_beyond_the_cell_eV": 0.28, "states": [{"charge": 2, "net_spin_μB": 0, "structure_in_HSE06": "One Mg lies between the sites, with 5 O at 1.94 to 2.18 Å, 1 S at 2.34 Å and 2 Hf at 2.75 to 2.84 Å. One S lies between the sites, with 2 O at 1.56 to 1.60 Å, 1 Mg at 2.34 Å and 2 Hf at 2.64 to 3.30 Å. A 7-fold site of Hf is empty, 1.27 Å from the Mg and 1.07 Å from the S. A 3-fold site of O is empty, 3.14 Å from the Mg and 1.41 Å from the S. The two empty sites are 2.05 Å apart. Those two atoms are 2.34 Å apart.", "relaxation_energy_eV": {"HSE06": 3.22, "DD-r²SCAN": 3.32, "HISS": 3.61, "r²SCAN": 2.78}, "phonon_energy_meV": {"HSE06": 50, "DD-r²SCAN": 52, "HISS": 53, "r²SCAN": 48}, "Huang_Rhys_factor": {"HSE06": 62.0, "DD-r²SCAN": 62.0, "HISS": 66.0, "r²SCAN": 56.0}}, {"charge": 1, "net_spin_μB": 1, "structure_in_HSE06": "One Mg lies 0.91 Å from a 7-fold site of Hf, with 4 O at 1.94 to 2.02 Å and 1 S at 2.31 Å. One S lies between the sites, with 1 O at 1.58 Å, 1 Mg at 2.31 Å and 2 Hf at 2.73 to 3.07 Å. A 3-fold site of O is empty, 2.80 Å from the Mg and 1.12 Å from the S. Those two atoms are 2.31 Å apart.", "relaxation_is_a_rough_one_from_an_extended_curve_in": "HSE06, HISS and r²SCAN", "relaxation_energy_eV": {"HSE06": 2.52, "DD-r²SCAN": 2.39, "HISS": 2.74, "r²SCAN": 2.66}, "phonon_energy_meV": {"HSE06": 24, "DD-r²SCAN": 24, "HISS": 24, "r²SCAN": 21}, "Huang_Rhys_factor": {"HSE06": 98.0, "DD-r²SCAN": 90.0, "HISS": 100.0, "r²SCAN": 110.0}}], "electron_capture": {"reaction": "Mg_Hf–S_O(+2) + e⁻ → Mg_Hf–S_O(+1)", "centre": "attractive", "energy_released_eV": {"HSE06": 2.21, "DD-r²SCAN": 2.69, "HISS": 2.41, "r²SCAN": 2.09}, "barrier_rests_on_an_extended_curve_in": "HSE06, DD-r²SCAN, HISS and r²SCAN", "barrier_on_the_curves_eV": {"HSE06": 0.02, "DD-r²SCAN": 0.0, "HISS": 0.02, "r²SCAN": 0.06}, "Marcus's_barrier_eV": {"HSE06": 0.04, "DD-r²SCAN": 0.0, "HISS": 0.05, "r²SCAN": 0.04}, "emitted_light_eV": {"DD-r²SCAN": 0.31}, "absorbed_light_that_frees_the_carrier_eV": {"HSE06": 5.44, "DD-r²SCAN": 6.01, "HISS": 6.01}, "doubts_on_the_cross_section": "A value over 2.7e-14 cm² passes what s-wave scattering allows at 300 K, so it only shows that the capture is very fast.", "direct_multiphonon_cross_section_at_300_K_cm²": {"HSE06": 2.8e-13, "DD-r²SCAN": 4.8e-13, "HISS": 2.4e-13, "r²SCAN": 8.1e-14}, "its_range_among_the_hybrids_in_decades": 0.3, "in_HSE06": {"coupling_eV_per_u½Å": 0.018, "coupling_taken_at": "Mg_Hf–S_O(+1)", "Sommerfeld_factor_at_300_K": 21.0, "coefficient_at_300_K_cm³_per_s": 2.6e-06, "cross_section_cm²": {"150 K": 5.5e-13, "450 K": 1.8e-13}, "its_activation_energy_near_300_K_eV": -0.03}}, "hole_capture": {"reaction": "Mg_Hf–S_O(+1) + h⁺ → Mg_Hf–S_O(+2)", "centre": "repulsive", "energy_released_eV": {"HSE06": 3.51, "DD-r²SCAN": 3.89, "HISS": 4.17, "r²SCAN": 2.5}, "barrier_on_the_curves_eV": {"HSE06": 0.02, "DD-r²SCAN": 0.07, "HISS": 0.05, "r²SCAN": 0.02}, "Marcus's_barrier_eV": {"HSE06": 0.04, "DD-r²SCAN": 0.09, "HISS": 0.08, "r²SCAN": 0.0}, "emitted_light_eV": {"HSE06": 0.28, "DD-r²SCAN": 0.57, "HISS": 0.56}, "absorbed_light_that_frees_the_carrier_eV": {"DD-r²SCAN": 6.27}, "no_cross_section": "No usable electron–phonon coupling was obtained."}, "agreement_between_methods": {"the_level_lies": {"in the gap's upper half": "HSE06, DD-r²SCAN, HISS and r²SCAN"}, "the_lower_barrier_on_the_curves_is": {"neither, within 0.05 eV or both too high": "HSE06, HISS and r²SCAN", "the electron's": "DD-r²SCAN"}, "the_electron's_capture_is": {"not inverted": "HSE06, HISS and r²SCAN", "inverted": "DD-r²SCAN"}, "the_hole's_capture_is": {"inverted": "HSE06, DD-r²SCAN and HISS", "not inverted": "r²SCAN"}, "range_of_λ_among_the_hybrids_as_percent_of_its_mean": 11}, "atoms_in_HSE06": {"orbital_that_takes_the_carrier": "By Löwdin's projections at x = 0.5 and one k-point, which can make like atoms differ, it has 49% on S1 (mostly p), 25% on O2 (mostly p) and 7% on O1 (mostly p), and 2% on the half of the atoms that is furthest from the defect.", "bonds_and_near_distances_that_change_most_Å_from_+2_to_+1": ["O2–S1 1.598 → 2.401", "Hf5–S1 4.077 → 3.441", "Hf1–S1 3.581 → 3.070", "O7–Mg1 2.177 → 2.603", "Hf4–O2 2.245 → 2.029", "Hf2–O2 2.139 → 1.993"], "columns": "atom | place at x = 0, in Å from the defect's middle | move to x = 1, in Å | moments at x = 0 and 1, in μB | Bader charges likewise", "nearest_atoms": ["Mg1 | -1.62 0.11 -0.27 | 0.35 0.01 0.10 | 0.00 0.01 | 1.72 1.73", "S1 | 0.65 0.42 0.18 | 0.39 -0.26 -0.50 | 0.00 0.50 | 1.24 0.40", "O1 | 0.99 1.64 -0.73 | 0.03 0.04 -0.01 | 0.00 0.10 | -1.38 -1.31", "O2 | 0.53 1.01 1.66 | -0.12 -0.07 0.21 | 0.00 0.21 | -1.33 -1.23", "O3 | -2.05 1.50 1.01 | -0.03 -0.04 -0.04 | 0.00 0.00 | -1.45 -1.46", "O4 | -1.18 -1.28 -1.58 | -0.01 -0.01 0.00 | 0.00 0.00 | -1.44 -1.44", "O5 | -1.58 1.38 -1.78 | 0.05 -0.02 0.03 | 0.00 0.00 | -1.45 -1.45", "O6 | -1.58 -1.34 1.16 | 0.01 0.00 -0.01 | 0.00 0.00 | -1.42 -1.44", "O7 | -3.63 -0.67 0.08 | -0.08 -0.06 0.05 | 0.00 0.00 | -1.42 -1.39", "Hf1 | 2.62 -2.46 -0.62 | 0.01 0.01 0.00 | 0.00 0.01 | 2.75 2.73", "Hf2 | 2.24 -0.14 2.21 | -0.14 0.08 -0.02 | 0.00 0.02 | 2.69 2.71", "O8 | 3.47 -1.30 1.02 | -0.03 0.02 0.01 | 0.00 0.00 | -1.42 -1.43", "O9 | 1.71 -1.52 -2.24 | 0.08 -0.14 -0.15 | 0.00 0.07 | -1.37 -1.35", "O10 | 0.92 -1.58 2.71 | 0.01 -0.08 0.00 | 0.00 0.00 | -1.37 -1.37", "Hf3 | 2.66 2.95 -0.50 | 0.01 0.02 0.01 | 0.00 0.01 | 2.76 2.75", "Hf4 | -0.90 2.50 2.54 | 0.08 -0.09 -0.03 | 0.00 0.02 | 2.79 2.78", "Hf5 | 2.96 -0.14 -3.14 | 0.01 -0.01 -0.01 | 0.00 0.01 | 2.78 2.78"]}, "curves_in_HSE06": {"columns": "x | Q in u½Å | the cell's energy in eV above its own minimum, of Mg_Hf–S_O(+2) | of Mg_Hf–S_O(+1). Brackets mark a point that the curve leaves out, as one charge's electrons are changing their state there or before it, and a dash one that wasn't obtained.", "points": ["-0.41 | -2.32 | 2.648 | –", "-0.32 | -1.82 | 1.442 | –", "-0.23 | -1.29 | 0.633 | –", "-0.15 | -0.83 | 0.236 | (2.265)", "0.00 | 0.00 | 0.000 | (1.936)", "0.17 | 0.95 | 0.206 | 1.565", "0.33 | 1.90 | 0.670 | 1.036", "0.50 | 2.85 | 1.239 | 0.578", "0.67 | 3.80 | 1.830 | 0.252", "0.83 | 4.75 | 2.402 | 0.062", "1.00 | 5.71 | 2.938 | 0.000", "1.25 | 7.13 | 3.676 | 0.131", "1.54 | 8.78 | 4.485 | 0.593", "1.83 | 10.44 | (5.429) | 1.426", "2.11 | 12.02 | – | 2.619"]}, "host_crystal": {"primitive_cell_Å": ["5.1136 0.0000 -0.0068", "0.0000 5.1816 0.0000", "-0.8647 0.0000 5.2237"], "supercell_matrix": [[-1, 2, -1], [1, 2, 1], [2, -1, -1]], "nearest_image_Å": 12.4, "means_over_directions_in_r²SCAN": {"optical_permittivity": 4.55, "static_permittivity": 17.6, "mean_longitudinal_optical_phonon_meV": 83}, "masses_of_one_band_and_valley_in_HSE06": {"electron": {"density_of_states": 1.6, "harmonic_mean": 1.3}, "hole": {"density_of_states": 3.1, "harmonic_mean": 2.7}}}, "notes_on_the_results": {"notes_with_values_in_HSE06_unless_they_name_another_method": ["In Mg_Hf–S_O(+2), Mg has left its site.", "In Mg_Hf–S_O(+2), S has left its site.", "This Mg_Hf–S_O(+1) lies 0.04 eV above the lowest that was found at that charge. The level between the two charges' lowest states is at 3.46 eV from the valence band's edge.", "In Mg_Hf–S_O(+1), S has left its site.", "Mg_Hf–S_O(+1) is never the lowest charge (a negative U), by at least 0.91 eV: +2 and 0 are equal at 2.55 eV from the valence band's edge.", "In HSE06, DD-r²SCAN, HISS and r²SCAN an atom moves by over 0.6 Å, so one straight vibration describes the change only roughly.", "In DD-r²SCAN and r²SCAN the carrier changes its orbital on the defect between the minima. The curves keep to one orbital, so barriers beyond that change are less sure."]}, "run_times": ["HSE06 relaxation and search for lower electronic states in our DFT code, 3 runs (144 atoms): 30 to 51 s each on one H100.", "HSE06 in our DFT code: both charges' relaxations, the points of both curves, and the searches for lower electronic states (144 atoms): 266 s on one H100.", "HSE06 relaxation of the perfect supercell, and band edges in the primitive cell, in our DFT code (144 atoms): 19 s on one H200.", "HSE06 electron–phonon couplings with the band edges in our DFT code (144 atoms): 181 s on one H100.", "DD-r²SCAN in our DFT code: both charges' relaxations, the points of both curves, and the searches for lower electronic states (144 atoms): 351 s on one H100.", "DD-r²SCAN relaxation of the perfect supercell, and band edges in the primitive cell, in our DFT code (144 atoms): 17 s on one H200.", "HISS in our DFT code: both charges' relaxations, the points of both curves, and the searches for lower electronic states (144 atoms): 371 s on one H100.", "HISS relaxation of the perfect supercell, and band edges in the primitive cell, in our DFT code (144 atoms): 49 s on one H200.", "r²SCAN in our DFT code: both charges' relaxations, the points of both curves, and the searches for lower electronic states (144 atoms): 1,712 s on 32 vCPUs (Intel Xeon 6975P-C).", "r²SCAN relaxation of the perfect supercell, and band edges in the primitive cell, in our DFT code (144 atoms): 20 s on 32 vCPUs (AMD EPYC)."]}